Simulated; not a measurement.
{"formula": "MgAu5In2", "space_group": "I4/mmm", "property": "plasma frequency and Fermi velocity", "method": {"name": "r²SCAN", "program": "The DFT code and BoltzTraP2 26.3.1", "known_error": "In our tests on 28 metals, its plasma frequencies missed the measured ones by 13% in the median and were mostly too high, most of all in the magnets Fe and FeSn, at 1.7 and 2.6 times the measured."}, "notes": ["BoltzTraP2 interpolated the bands from 840 irreducible k-points. The sums over the Fermi surface are at 300 K, without spin–orbit coupling. The plasma frequency is Drude's, unscreened. All electrons are taken to have one mean free path λ, which isn't calculated. Correlations that make electrons heavier are left out."], "caution": "The crystal's structure or ground state is in some doubt; see the notes after the results.", "structure": {"cell": {"a": 4.526, "c": 14.557}, "sites": [["Mg", "2a", 0, 0, 0], ["Au", "2b", 0, 0, 0.5], ["Au", "8g", 0, 0.5, 0.1204], ["In", "4e", 0, 0, 0.2531]], "relaxed_in": "r²SCAN", "starting_structure": "a calculated one from the Alexandria database"}, "values": {"plasma_frequency_eV": 7.41, "rms_fermi_velocity_1e5_m_per_s": 12.2, "resistivity_times_mean_free_path_1e-16_ohm_m2": 11.4, "lowest_plasma_frequency_eV": 6.54, "highest_plasma_frequency_eV": 7.81, "resistivity_times_mean_free_path_along_best_axis_1e-16_ohm_m2": 10.5, "resistivity_times_mean_free_path_along_worst_axis_1e-16_ohm_m2": 13.7}, "ground_state": {"method": "r²SCAN", "program": "dft", "energy_above_hull_meV_per_atom": 109, "magnetic_order": "none"}, "notes_on_the_results": {"notes": ["The plasma frequency is 7.81 eV in the ab plane and 6.54 along c, with a root mean square of 7.41. On their own k-mesh, these sums have 0.26 states per eV and atom at the Fermi level.", "The resistivity times λ is 10.5 × 10⁻¹⁶ Ω m² in the ab plane and 13.7 along c, with a harmonic mean of 11.4.", "The remaining notes are on the crystal's structure and ground state.", "Started from a learned potential's guess instead, DFT relaxes the crystal into another form, with space group I4/mmm and 18.91 Å³ per atom, which is 10 meV per atom lower, and which the energy above the hull doesn't count."]}, "run_times": {"this_property": ["r²SCAN single point with band energies, 2 runs (8 atoms, 288 k-points): 12 s (bands at 60 k-points) and 16 s (bands at 153 k-points) on 4 vCPUs (AMD EPYC).", "r²SCAN single point with band energies, 5 runs (8 atoms, 288 k-points): from 9 s (bands at 338 k-points) to 15 s (bands at 840 k-points) on 16 vCPUs (AMD EPYC), summing to 64 s.", "BoltzTraP2, band interpolation and Boltzmann transport, 4 runs (8 atoms, 6 bands): from 12 s (60 irreducible k-points) to 18 s (840 irreducible k-points) on 4 vCPUs (AMD EPYC), summing to 56 s.", "Together these used 23 vCPU-minutes."]}}